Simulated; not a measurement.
{"series": "Ions by the loss of OMe from B(OMe)X, in the gas", "what_changes": "the ligand X", "about": "These values are gathered from the members' own records, and the series may have further members that aren't given here. A pair of members is compared in the methods that have both. The methods disagree on it if two put it in opposite orders, each by more than any stated margin, and it's otherwise too close to tell if one is within that margin. Signs are counted likewise. A percentage is null where the mean size is within the margin. Agreement between methods doesn't show that they're right.", "quantities": [{"quantity": "the threshold at 0 K of dissociative attachment, with the electron on what is lost, in eV", "methods_and_checks": ["A threshold is the least energy that an electron has to bring for the parts at rest, with no barrier or resonance calculated, and a negative one means that the step gives out energy. Single points in PySCF, in a triple-zeta basis with diffuse functions (quadruple zeta for CCSD(T)), on ωB97X-D3(BJ) structures, with a shared spin–orbit shift and, unless the value is vertical, zero-point energy. A member may never have been made. Each ion has the lowest form that any start reached. Other isomers weren't searched for, and may lie lower. Thresholds of attachment aren't checked against measurements."], "members": [{"member": "e⁻ + BH(OMe) → BH + OCH3⁻ (X = H)", "ωB97M-V": 3.53, "PBE0-D3(BJ)": 3.89, "r²SCAN-D4": 3.99, "B2GP-PLYP-D3(BJ)": 3.7, "CCSD(T)": 3.45}, {"member": "e⁻ + BMe(OMe) → BMe + OCH3⁻ (X = Me)", "ωB97M-V": 3.07, "PBE0-D3(BJ)": 3.43, "r²SCAN-D4": 3.48, "B2GP-PLYP-D3(BJ)": 3.28, "CCSD(T)": 3.06}, {"member": "e⁻ + BCl(OMe) → BCl + OCH3⁻ (X = Cl)", "ωB97M-V": 2.53, "PBE0-D3(BJ)": 2.89, "r²SCAN-D4": 2.93, "B2GP-PLYP-D3(BJ)": 2.75, "CCSD(T)": 2.48}, {"member": "e⁻ + B(OMe)2 → B(OMe) + OCH3⁻ (X = OMe, methoxo)", "ωB97M-V": 1.98, "PBE0-D3(BJ)": 2.35, "r²SCAN-D4": 2.38, "B2GP-PLYP-D3(BJ)": 2.18, "CCSD(T)": 2.01}], "agreement": {"margin": 0.05, "all methods": {"on_each_member's_sign": {"agree": 4, "disagree": 0}, "on_each_pair's_order": {"agree": 6, "disagree": 0}}, "PBE0-D3(BJ) against ωB97M-V": {"on_each_member's_sign": {"agree": 4, "disagree": 0}, "on_each_pair's_order": {"agree": 6, "disagree": 0}, "mean_difference": 0.363, "mean_absolute_difference_as_percent_of_the_mean_size": 13.1, "mean_absolute_difference_in_changes_between_members_as_percent_of_their_mean_size": 0.6}, "r²SCAN-D4 against ωB97M-V": {"on_each_member's_sign": {"agree": 4, "disagree": 0}, "on_each_pair's_order": {"agree": 6, "disagree": 0}, "mean_difference": 0.418, "mean_absolute_difference_as_percent_of_the_mean_size": 15.0, "mean_absolute_difference_in_changes_between_members_as_percent_of_their_mean_size": 3.7}, "B2GP-PLYP-D3(BJ) against ωB97M-V": {"on_each_member's_sign": {"agree": 4, "disagree": 0}, "on_each_pair's_order": {"agree": 6, "disagree": 0}, "mean_difference": 0.2, "mean_absolute_difference_as_percent_of_the_mean_size": 7.2, "mean_absolute_difference_in_changes_between_members_as_percent_of_their_mean_size": 3.1}, "CCSD(T) against ωB97M-V": {"on_each_member's_sign": {"agree": 4, "disagree": 0}, "on_each_pair's_order": {"agree": 6, "disagree": 0}, "mean_difference": -0.0275, "mean_absolute_difference_as_percent_of_the_mean_size": 1.5, "mean_absolute_difference_in_changes_between_members_as_percent_of_their_mean_size": 7.1}}}, {"quantity": "the threshold at 0 K of dissociative ionisation, in eV", "methods_and_checks": ["A threshold is the least energy that an electron has to bring for the parts at rest, with no barrier or resonance calculated, and a negative one means that the step gives out energy. Single points in PySCF, in a triple-zeta basis with diffuse functions (quadruple zeta for CCSD(T)), on ωB97X-D3(BJ) structures, with a shared spin–orbit shift and, unless the value is vertical, zero-point energy. A member may never have been made. Each ion has the lowest form that any start reached. Other isomers weren't searched for, and may lie lower. The check that follows covers only the members that are marked as within it. On 16 measured thresholds of dissociative ionisation (of halomethanes, three hydrides and three carbonyls), ωB97M-V is off by a mean of 0.25 eV (2.1%), which passes the limit of 3% that was set beforehand, as do its trends."], "members": [{"member": "e⁻ + BH(OMe) → BH⁺ + OCH3 + 2 e⁻ (X = H)", "ωB97M-V": 14.74, "PBE0-D3(BJ)": 14.79, "r²SCAN-D4": 14.74, "B2GP-PLYP-D3(BJ)": 14.72, "CCSD(T)": 14.77}, {"member": "e⁻ + BMe(OMe) → BMe⁺ + OCH3 + 2 e⁻ (X = Me)", "ωB97M-V": 13.33, "PBE0-D3(BJ)": 13.33, "r²SCAN-D4": 13.22, "B2GP-PLYP-D3(BJ)": 13.39, "CCSD(T)": 13.46}, {"member": "e⁻ + BCl(OMe) → BCl⁺ + OCH3 + 2 e⁻ (X = Cl)", "ωB97M-V": 13.93, "PBE0-D3(BJ)": 13.97, "r²SCAN-D4": 13.87, "B2GP-PLYP-D3(BJ)": 13.99, "CCSD(T)": 14.02}, {"member": "e⁻ + B(OMe)2 → B(OMe)⁺ + OCH3 + 2 e⁻ (X = OMe, methoxo)", "ωB97M-V": 12.5, "PBE0-D3(BJ)": 12.54, "r²SCAN-D4": 12.45, "B2GP-PLYP-D3(BJ)": 12.51, "CCSD(T)": 12.6}], "agreement": {"margin": 0.05, "all methods": {"on_each_member's_sign": {"agree": 4, "disagree": 0}, "on_each_pair's_order": {"agree": 6, "disagree": 0}}, "PBE0-D3(BJ) against ωB97M-V": {"on_each_member's_sign": {"agree": 4, "disagree": 0}, "on_each_pair's_order": {"agree": 6, "disagree": 0}, "mean_difference": 0.0325, "mean_absolute_difference_as_percent_of_the_mean_size": 0.2, "mean_absolute_difference_in_changes_between_members_as_percent_of_their_mean_size": 2.0}, "r²SCAN-D4 against ωB97M-V": {"on_each_member's_sign": {"agree": 4, "disagree": 0}, "on_each_pair's_order": {"agree": 6, "disagree": 0}, "mean_difference": -0.055, "mean_absolute_difference_as_percent_of_the_mean_size": 0.4, "mean_absolute_difference_in_changes_between_members_as_percent_of_their_mean_size": 4.6}, "B2GP-PLYP-D3(BJ) against ωB97M-V": {"on_each_member's_sign": {"agree": 4, "disagree": 0}, "on_each_pair's_order": {"agree": 6, "disagree": 0}, "mean_difference": 0.0275, "mean_absolute_difference_as_percent_of_the_mean_size": 0.3, "mean_absolute_difference_in_changes_between_members_as_percent_of_their_mean_size": 4.0}, "CCSD(T) against ωB97M-V": {"on_each_member's_sign": {"agree": 4, "disagree": 0}, "on_each_pair's_order": {"agree": 6, "disagree": 0}, "mean_difference": 0.0875, "mean_absolute_difference_as_percent_of_the_mean_size": 0.6, "mean_absolute_difference_in_changes_between_members_as_percent_of_their_mean_size": 4.2}}}, {"quantity": "the threshold at 0 K of dissociative attachment, with the electron on what remains, in eV", "methods_and_checks": ["A threshold is the least energy that an electron has to bring for the parts at rest, with no barrier or resonance calculated, and a negative one means that the step gives out energy. Single points in PySCF, in a triple-zeta basis with diffuse functions (quadruple zeta for CCSD(T)), on ωB97X-D3(BJ) structures, with a shared spin–orbit shift and, unless the value is vertical, zero-point energy. A member may never have been made. Each ion has the lowest form that any start reached. Other isomers weren't searched for, and may lie lower. Thresholds of attachment aren't checked against measurements."], "members": [{"member": "e⁻ + BH(OMe) → BH⁻ + OCH3 (X = H)", "ωB97M-V": 4.86, "PBE0-D3(BJ)": 4.88, "r²SCAN-D4": 4.85, "B2GP-PLYP-D3(BJ)": 5.06, "CCSD(T)": 4.89}, {"member": "e⁻ + BCl(OMe) → BCl⁻ + OCH3 (X = Cl)", "ωB97M-V": 4.12, "PBE0-D3(BJ)": 4.15, "r²SCAN-D4": 4.12, "B2GP-PLYP-D3(BJ)": 4.31, "CCSD(T)": 4.15}], "agreement": {"margin": 0.05, "all methods": {"on_each_member's_sign": {"agree": 2, "disagree": 0}, "on_each_pair's_order": {"agree": 1, "disagree": 0}}, "PBE0-D3(BJ) against ωB97M-V": {"on_each_member's_sign": {"agree": 2, "disagree": 0}, "on_each_pair's_order": {"agree": 1, "disagree": 0}, "mean_difference": 0.025, "mean_absolute_difference_as_percent_of_the_mean_size": 0.6, "mean_absolute_difference_in_changes_between_members_as_percent_of_their_mean_size": 1.4}, "r²SCAN-D4 against ωB97M-V": {"on_each_member's_sign": {"agree": 2, "disagree": 0}, "on_each_pair's_order": {"agree": 1, "disagree": 0}, "mean_difference": -0.005, "mean_absolute_difference_as_percent_of_the_mean_size": 0.1, "mean_absolute_difference_in_changes_between_members_as_percent_of_their_mean_size": 1.4}, "B2GP-PLYP-D3(BJ) against ωB97M-V": {"on_each_member's_sign": {"agree": 2, "disagree": 0}, "on_each_pair's_order": {"agree": 1, "disagree": 0}, "mean_difference": 0.195, "mean_absolute_difference_as_percent_of_the_mean_size": 4.3, "mean_absolute_difference_in_changes_between_members_as_percent_of_their_mean_size": 1.4}, "CCSD(T) against ωB97M-V": {"on_each_member's_sign": {"agree": 2, "disagree": 0}, "on_each_pair's_order": {"agree": 1, "disagree": 0}, "mean_difference": 0.03, "mean_absolute_difference_as_percent_of_the_mean_size": 0.7, "mean_absolute_difference_in_changes_between_members_as_percent_of_their_mean_size": 0.0}}}]}